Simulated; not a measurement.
{"formula": "Ba2Pt6AlP", "space_group": "R-3m", "property": "optical response and colour of a metal", "method": {"name": "r²SCAN", "program": "dft", "known_error": "In our tests on 21 metals, its reflectance near 633 nm missed the measured one by 4 percentage points in the median, but by 19 to 28 in copper, TiN and AuAl₂, and in an earlier test by 38 in VN."}, "notes": ["The spectrum is that of independent particles, without local fields or spin–orbit coupling. The free electrons' damping isn't calculated, but taken as 0.1 eV. The transitions between bands are smeared by 0.1 eV, and their lifetimes, which would smooth peaks and dips, are left out.", "A reflectance is a flat surface's at normal incidence, and the colour is that of its mirror reflection in daylight. They and ε are means over polarisations. The film is free-standing and has that mean ε, and the sunlight is AM1.5G. The sphere is far smaller than the wavelength, and a value for a range is a mean over photon energy.", "The lowest plasmon is taken as the first energy at which ε₁ rises through zero with an ε₂ under 2, or under 5 if that zero is sharp. The strongest peak of energy loss can lie far higher. Over 8 eV ε₁ often grazes zero, so the plasmon can be many eV wide, and another zero could have counted. Its energy hasn't been tested against measurement."], "values": {"unscreened_plasma_energy_of_free_electrons_eV": 2.21, "least_unscreened_plasma_energy_over_polarisations_eV": 1.09, "polarisation_of_plasmon_and_onset": "across c", "lowest_plasmon_eV": 11.17, "interband_onset_eV": null, "reflectance_percent": {"450 nm": 50, "550 nm": 49, "633 nm": 48, "650 nm": 48}, "permittivity_at_633_nm": {"ε1": 6.7, "ε2": 16}, "interband_ε2": {"0.5 eV": 64, "0.75 eV": 44, "1 eV": 23, "1.25 eV": 18, "1.5 eV": 14, "2 eV": 16, "3 eV": 13, "5 eV": 5.4}, "colour_CIELAB": {"L*": 75, "a*": -1, "b*": -1, "C*": 1}, "sunlight_absorbed_by_an_opaque_piece_percent": 48, "daylight_through_a_10_nm_film_percent": 26, "width_of_hyperbolic_range_eV": 0.0, "absorption_of_a_small_sphere_in_water_um2_per_um3": {"400 to 700 nm": 15, "700 to 1350 nm": 5.4}, "mean_interband_ε2_from_800_to_2500_nm": 31}, "structure": {"cell": {"a": 6.545, "c": 17.048}, "sites": [["Ba", "6c", 0, 0, 0.2907], ["Pt", "18h", 0.1378, 0.8622, 0.1169], ["Al", "3a", 0, 0, 0], ["P", "3b", 0, 0, 0.5]], "relaxed_in": "r²SCAN", "starting_structure": "a calculated one from the Alexandria database"}, "ground_state": {"method": "r²SCAN", "program": "dft", "energy_above_hull_meV_per_atom": 36, "magnetic_order": "none"}, "notes_on_the_results": {"notes": ["The free electrons' plasma energy is 2.21 eV (2.6 across c and 1.1 along c). The plasmon is given for light polarised across c, where the crystal conducts best. That polarisation's ε₁ first rises through zero at 0.37 eV, but with an ε₂ of 96 that is too damped to count as a plasmon. The lowest zero that is sharp, or has little loss, is the plasmon at 11.17 eV.", "For light polarised across c, the ε₂ of the transitions between bands is already over 1 at 0.3 eV, the lowest energy that is looked at, so no onset is given. A clear window, in which it stays under 1 just above the plasmon, is looked for only where the plasmon lies under 5 eV.", "At 633 nm, depending on the polarisation, it reflects 49% across c and 45% along c, a contrast of 4 points.", "The absorption of a small sphere of it in water has no strong, clear peak between 0.5 and 5 eV, but rises to 61 μm² per μm³ by 5 eV. The sphere's plasmon needs ε₁ near −3.5 and a small ε₂.", "From 2.31 eV to 3.54 eV, ε₁ is negative for one polarisation and positive for another, and that is the widest of several such stretches. But to count as hyperbolic it has to be larger in size than ε₂ in both, and no such range is 0.05 eV wide. Within that stretch it comes nearest at 2.92 eV, where ε is −4.0 + 12i across c and 6.8 + 17i along c.", "The remaining notes are on the crystal's structure and ground state.", "Spin–orbit coupling takes the ground state's density of states at the Fermi level from 0.31 to 0.40 per eV per atom."]}, "run_times": {"this_property": ["r²SCAN single point with independent-particle optics (10 atoms, 7×7×7 k-mesh, 170 bands, k·p interpolation between the k-points): 2.4 min on 4 vCPUs (AMD EPYC)."]}}